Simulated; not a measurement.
{"formula": "CdGaPS", "space_group": "R3m", "property": "infrared spectrum", "method": {"name": "r²SCAN, from the harmonic vibrations at Γ and the Born charges", "program": "dft", "known_error": "In our tests of r²SCAN on 200 measured infrared and Raman lines of 41 crystals, half of the frequencies were within 1.6% and nine in ten within 7%, soft ones worst, but no intensity was compared with a measurement."}, "notes": ["By symmetry, the optical modes are 3A1 + 3E, seen in both Raman and infrared spectra.", "Only a few kinds of bond are examined in naming a mode's motion, so it may also stretch others.", "The lines are at their harmonic, transverse frequencies. Stability away from Γ wasn't calculated. Intensities are areas, averaged over directions and for a mole of the formula as it's written. A relative one has the largest as 100. Brackets give the direction of the field that is absorbed. Only the main shares of the kinetic energy are given.", "The remaining notes are on the crystal's structure and ground state.", "The gap in r²SCAN is typically 20 to 30% too narrow, by our tests."], "caution": "Some of these results are doubtful; see the notes after them.", "values": {"infrared_active_lines": 6, "strongest_line_cm-1": 340, "its_intensity_km_per_mol": 499, "total_intensity_km_per_mol": 1344, "highest_polar_longitudinal_frequency_cm-1": 371, "lines": [{"frequency_cm-1": 59, "symmetry": "E (⊥ c)", "relative_intensity": 0, "raman_active": true, "kinetic_energy": "Ga 42%, Cd 37%, P 17%"}, {"frequency_cm-1": 182, "symmetry": "A1 (∥ c)", "relative_intensity": 4, "raman_active": true, "kinetic_energy": "Cd 49%, Ga 42%"}, {"frequency_cm-1": 241, "symmetry": "E (⊥ c)", "relative_intensity": 68, "raman_active": true, "kinetic_energy": "S 82%, Cd 17%"}, {"frequency_cm-1": 308, "symmetry": "A1 (∥ c)", "relative_intensity": 92, "raman_active": true, "kinetic_energy": "S 37%, P 31%, Ga 29%", "motion": "stretches Ga–S"}, {"frequency_cm-1": 340, "symmetry": "E (⊥ c)", "relative_intensity": 100, "raman_active": true, "kinetic_energy": "P 71%, Ga 29%", "motion": "stretches Ga–P"}, {"frequency_cm-1": 342, "symmetry": "A1 (∥ c)", "relative_intensity": 5, "raman_active": true, "kinetic_energy": "P 56%, S 42%"}]}, "structure": {"cell": {"a": 3.949, "c": 19.997}, "sites": [["Cd", "3a", 0, 0, 0], ["Ga", "3a", 0, 0, 0.4949], ["P", "3a", 0, 0, 0.1261], ["S", "3a", 0, 0, 0.6112]], "relaxed_in": "r²SCAN", "starting_structure": "a calculated one, made by putting other elements into a structure from the Materials Project or the Crystallography Open Database and relaxing it with the learned potential PET-OMat"}, "ground_state": {"method": "r²SCAN", "program": "dft", "energy_above_hull_meV_per_atom": 39, "magnetic_order": "none"}, "notes_on_the_results": {"notes": ["The second strongest line, at 308 cm⁻¹, is 92% as strong as the strongest, so a small error could make them change places.", "The Born charges, as means over directions and each element's atoms, are 2.06 for Cd, 2.44 for Ga, −2.11 for P and −2.39 for S. A line's dipole needn't follow from the mean Born charges, since their principal values run from −2.40 to −1.52 for P and from −3.17 to −2.00 for S."]}, "run_times": {"this_property": ["r²SCAN DFPT Γ-point phonons, permittivity and Born charges with their ground state (4 atoms, 196 k-points, 784-point k-mesh for the density and further k-points of its own for the field's response): 95 s on 4 vCPUs (AMD EPYC)."]}}